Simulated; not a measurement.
{"formula": "Cd3MnCl8", "space_group": "R-3m", "property": "magnetocrystalline anisotropy and orbital moments", "method": {"name": "r²SCAN with spin–orbit coupling, in the projected form, by second variation", "program": "dft", "known_error": "On insulators with first-row d³ or high-spin d⁵ ions in our tests, it missed the measured anisotropy by up to 0.35 meV per magnetic atom. On eight of those in the DFT code, second variation missed by up to 0.13 meV, which was half of that crystal's measured value, and gave the wrong sign for one with a tiny anisotropy. r²SCAN has no unique form for spins that can tilt. On 60 random magnets with small cells, in the DFT code but with older PAW data and coarser k-meshes, the spin–orbit part in its multicollinear form, which we trust less, differed from the projected form's by a median of 21%, and had the other sign for 6. In the projected form, second variation came within 10% of self-consistent runs for 56 of the 58 of those that had both."}, "notes": ["These values belong to the calculated collinear order, which may well not be the real one, and another order would have others.", "Spin–orbit coupling is added to the collinear state by second variation. In r²SCAN the spin moments within atomic spheres are Mn ±4.48 μB. This calculation leaves out the U, so its moments and gap differ from the ground state's. Without spin–orbit coupling, and on a rough k-mesh, the gap is about 3.1 eV.", "The anisotropy is for 0 K, and includes the dipolar energy. We haven't tested the orbital moments against measurements.", "The remaining notes are on the crystal's structure and ground state.", "In our tests on five chlorides and bromides, the gap in r²SCAN with a U was up to 1.5 eV too narrow.", "r²SCAN+U+rVV10 can choose the wrong magnetic order, or give one to a crystal that really has none."], "caution": "Some of these results are doubtful; see the notes after them.", "structure": {"cell": {"a": 7.6, "c": 17.451}, "sites": [["Cd", "9d", 0.5, 0, 0.5], ["Mn", "3b", 0, 0, 0.5], ["Cl", "6c", 0, 0, 0.249], ["Cl", "18h", 0.162, 0.838, 0.5813]], "relaxed_in": "r²SCAN+U+rVV10 (U = 1.7 eV on Mn)", "starting_structure": "a calculated one from the Alexandria database"}, "values": {"anisotropy_constant_MJ_per_m3": 0.0006, "anisotropy_energy_meV_per_magnetic_atom": 0.001, "easy_axis": "[0.49 1 −0.44]", "hard_axis": "[0.50 1 0.32]", "direction_is_clear_of_the_known_error": false, "orbital_moments_μB": {"spins along [0.49 1 −0.44]": {"Mn": 0.004}, "spins along [1 0.01 0]": {"Mn": 0.004}}}, "ground_state": {"method": "r²SCAN+U+rVV10", "program": "dft", "energy_above_hull_meV_per_atom": 3, "magnetic_order": "antiferromagnetic"}, "notes_on_the_results": {"notes": ["In the calculated order, spins are opposed in 2/3 of the Mn–Mn pairs at 7.29 Å and in 2/3 at 7.60 Å. The real crystal's pattern can be another.", "The easiest direction comes out as [0.49 1 −0.44]. Spins along [1 0.01 0] cost 0.0010 meV per magnetic atom more, and along [0.50 1 0.32], the hardest, 0.0160. The barrier between the first two is K = 0.0006 MJ/m³. K is less than semilocal functionals usually miss by in an insulator, so which direction is easier isn't settled. The order has less symmetry than the crystal, and this is for the domain whose spins are reversed by the shortest step along [211] and kept by that along [1 2 −1].", "In meV per magnetic atom, the energy along [1 0.01 0] less that along [0.49 1 −0.44] is made of −0.0003 from spin–orbit coupling in second variation and +0.0013 from the dipolar fields between the atoms (without a sample's shape). Half the change in each element's spin–orbit energy is Cd −0.0014, Mn −0.0004, Cl +0.0014. That splits what two elements cause together equally between them, and would add up to the first part if second order were exact.", "Orbital moments are means over a site's atoms, projected on orthogonalised (Löwdin) atomic orbitals, in second variation, and positive where parallel to the atom's spin.", "The elements' parts nearly cancel, so second variation may be far off a self-consistent result.", "The dipolar part is summed over the spin density of the run without spin–orbit coupling. It leaves out each atom's field on itself, taking an atom to be all the points that lie nearest to it. With touching spheres as the atoms, it would be +0.0019 meV per magnetic atom, in place of +0.0013.", "In its projected form, r²SCAN sees the spin density only along the direction that is being tested, so a tilt of the spins away from that direction has no exchange field.", "By the DFT code's own check, second variation's spin–orbit part may be off even in sign, through terms of higher order in the coupling or too coarse a k-mesh.", "The finest k-mesh has 144 points, with a smearing of 0.05 eV. The directions are compared by their free energies at that smearing. The PAW data and the cutoff, of 528 eV, are the defaults of the DFT code.", "The remaining notes are on the crystal's structure and ground state.", "The crystal's relaxation began in space group C2/m with 12 atoms in the primitive cell, and ended within 0.03 Å of the higher symmetry of space group R-3m.", "The spins lie 7.3 Å or more apart and hardly couple, so they would be paramagnetic at all but the lowest temperatures."]}, "run_times": {"this_property": ["r²SCAN single point (24 atoms, 18 k-points, spin-polarised): 30 s on 8 vCPUs (Intel Xeon).", "NumPy and SciPy, dipolar sum over the spin density: 19 s on 8 vCPUs (Intel Xeon).", "r²SCAN single point with force-theorem magnetic anisotropy, continued from the converged state, 2 runs (24 atoms, 18 k-points, spin-polarised): 2.1 min and 7.1 min (144-point k-mesh for the non-self-consistent bands) on 8 vCPUs (Intel Xeon).", "Together these used 80 vCPU-minutes."]}}